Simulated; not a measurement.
{"defect": "interstitial O", "place": "3.3 Å into the amorphous Hf₀.₅Zr₀.₅O₂ from interface 3, the second interface of SiO₂ with Hf₀.₅Zr₀.₅O₂", "stack": "Hf₀.₅Zr₀.₅O₂/SiO₂ on Si(001)", "series": ["interstitial O in a stack of Hf₀.₅Zr₀.₅O₂/SiO₂ on Si(001), by its depth at interface 3, the second interface of SiO₂ with Hf₀.₅Zr₀.₅O₂"], "model": "The clean cell has 289 atoms and is 10.9 × 10.9 Å in the plane. It repeats 16 Å of Si, 6 Å of amorphous SiO₂, 10 Å of amorphous Hf₀.₅Zr₀.₅O₂ and 6 Å of amorphous SiO₂, with no vacuum. The cell is a periodic stack of 16 Å of Si(001), at its own r²SCAN lattice in the plane, and 10 Å of amorphous Hf₀.₅Zr₀.₅O₂, of about 7.5 g/cm³, with 6 Å of amorphous SiO₂ between them on each side. The channel's two faces have 24 Si–O and 4 Si–H bonds, and 2 Si–Si between their own atoms. The film has just enough oxygen to close every shell. The learned potentials NEP89 and PET-MAD melted the film and cooled it over about 160 ps, with restraints that kept the faces' chosen bonds, the layers and a small dipole, and kept it from crystallising. It was chosen from several such quenches for a clean gap and a weak field in the channel, in r²SCAN, as HfO₂/SiO₂ on Si(001), whose elements were then changed. r²SCAN made and undid 12 defects in it, to let it settle, and relaxed its atoms and its period. A real interface has many local structures, and this is only one model.", "method": "Plane-wave PAW DFT in our DFT code, with waves that fade out about a cutoff of 510 eV and end at 561, the one k-point (¼, ¼, ¼) and 0.01 eV of Gaussian smearing. The meta-GGA r²SCAN and the screened hybrid HSE06 each relaxed all the atoms, at a fixed lattice. The learned potential PET-MAD, which knows no charge, relaxed 80 starts near this site and proposed 32 forms. Rough neutral single points, and then the relaxed states' orbitals, suggested which charges could be stable with the Fermi level between about -1.6 and 2.7 eV on HSE06's scale below. No charge past ±4 was tried, nor past ±2 in a cell that differs from the clean one only by an O atom or an added H. r²SCAN relaxed the likeliest forms, and some that were built by rule, with the charge 0, −1 or −2. In each charge that it held, it also relaxed any new form among the lowest two that another learned potential found from those forms and 32 or more distortions. That search had two rounds, whose starts and forms are counted together, repeats included. The second had more and other distortions, and handed up to twice as many forms to r²SCAN. HSE06 relaxed the lowest of them and further starts, with the charge 0, −1 or −2. Each charge's lowest state was then solved again, in every functional, with a free spin and a search for lower electronic states. A charge counts only if it stays at the defect. Its periodic images are removed by this study's own solution of Komsa and Pasquarello's model, with a Gaussian charge and a fitted dipole between layers of calculated permittivity, lined up at the far atoms. As a check, HSE06 relaxed each state again in a cell of twice the area, without that search. A layer's band edges are calculated apart, in the same functional on a k-mesh, and lined up by the potential at its inner atoms. They are the bulk material's, and lack a thin layer's confinement, though a monolayer's are those of the lone sheet. A crystal's have r²SCAN's shift from spin–orbit coupling, which nothing else has, and a glass's lie in the tails of its bands. No energy has vibrations or temperature.", "known_errors": "Against 10 measured levels of dangling bonds at Si and SiC under SiO₂, HSE06 was 0.58 eV off on average (28% of the gap). That failed our check, as it did no better between like cases than predicting no change. On Si its +1/0 levels were on average 0.31 eV too low (28%), and its 0/−1 levels 0.13 eV too high (12%). On SiC those of a C adatom over a second-layer C, which may not be the measured centre, were 2.01 eV too high (62%). Against 46 measured levels of main-group defects in bulk crystals, placed in the middle of such stacks' channels, HSE06 gave a value for 43, and was 0.13 eV off on average (7% of the gap). That missed our marks, but beat predicting no change between like cases. Against 24 measured levels of transition metals placed likewise, HSE06 was 0.18 eV off on average (13% of the gap). That passed our check. Against 9 measured levels in insulators, which are less surely assigned, HSE06 gave a value for 7, and was 0.54 eV off on average (8% of the insulator's calculated gap), mostly too low. That missed our marks, but beat predicting no change between like cases. Against 36 measured valence offsets at insulators, HSE06 was 0.73 eV off on average (36% of their size), mostly too low. That missed our marks, but beat predicting no change between like cases. HSE06's isotropic hyperfine couplings were a median of 22% from 9 measured ones. That missed our marks, but beat predicting no change between like cases. This stack's HSE06 barrier for holes from Si into amorphous SiO₂, as a mean over its interfaces, is 0.60 eV (13%) under the median of 4 laboratories' measurements. This stack's HSE06 barrier for electrons from the valence edge of Si into amorphous SiO₂, as a mean over its interfaces, is 0.63 eV (15%) under the median of 2 laboratories' measurements. A 4×4 k-mesh moved r²SCAN's formation energies of seven defects by up to 0.03 eV (about 1%) in a stack on Si that is 12 Å wide, and a Si vacancy's by 0.18 eV (about 5%) in one of 11 Å. The search for forms had one round unless the method says two, and it can miss a lower one, above all in a glass. After one round, a harder search put some charge over 0.1 eV lower in r²SCAN in 18 of 70 random defects, by 0.55 eV on average (19% of those formation energies) and up to 1.3. After two, a third round did so in 8 of 50 others, by 0.47 eV on average (23% of those formation energies) and up to 1.0. A state with fewer than two unpaired electrons had our DFT code's light search for lower electronic states, and its standard one lowered none of 180 such states. In 139 defects, VASP's r²SCAN levels on the same structures differed by 0.02 eV on average (0.8% of the first layer's HSE06 gap).", "notes": ["In charge −2 the atoms ended in different forms in HSE06 and r²SCAN, so part of their difference is one of structure.", "In HSE06's charge −2 the stack has rebonded well beyond the defect, and an atom over 5 Å away has moved by over 1 Å. Its energy and levels include that rearrangement.", "In HSE06's charge −2 the added atom has pushed one of the stack's own over 2 Å away. The place given is the added atom's, and the trap may lie several Å from it.", "A cell of twice the area moves HSE06's energy of charge −2 by -0.25 eV, so the values aren't converged to better than that.", "None of the other charges that were tried gave HSE06 a deep level in that range. This cell can't show a shallow level.", "The defect may have further levels in its own layer's wider gap, since a charge whose orbital lies in the bands of Si can't be kept on it here."], "conventions": "Edges, levels and orbitals count from each functional's own valence edge of Si, where that layer comes nearest to the defect. A formation energy has the Fermi level there, and exchanges atoms with O₂ molecules. Atoms keep their numbers in the clean stack. The near atoms' places count from the defect's centre, with z across the layers. Each is at its periodic image nearest that, so a bond may cross the cell's edge. An IAO charge is an atom's charge in our DFT code's intrinsic atomic orbitals.", "band_edges_eV": {"HSE06": {"Si": {"valence": 0.0, "conduction": 1.13}, "amorphous Hf₀.₅Zr₀.₅O₂": {"valence": -3.24, "conduction": 2.07}, "amorphous SiO₂": {"valence": -3.86, "conduction": 3.61}}, "HISS": {"Si": {"valence": 0.0, "conduction": 1.41}, "amorphous Hf₀.₅Zr₀.₅O₂": {"valence": -3.66, "conduction": 2.45}, "amorphous SiO₂": {"valence": -4.38, "conduction": 4.16}}, "TASK": {"Si": {"valence": 0.0, "conduction": 1.0}, "amorphous Hf₀.₅Zr₀.₅O₂": {"valence": -2.99, "conduction": 2.0}, "amorphous SiO₂": {"valence": -3.63, "conduction": 4.87}}, "r²SCAN": {"Si": {"valence": 0.0, "conduction": 0.76}, "amorphous Hf₀.₅Zr₀.₅O₂": {"valence": -2.75, "conduction": 1.47}, "amorphous SiO₂": {"valence": -3.28, "conduction": 3.09}}, "G₀W₀ from HSE06, in the bulk crystal, on HSE06's scale, with no like correction to the defect's levels": {"known_error": "G₀W₀'s edges aren't shown to be better than the hybrids'. It has no vertex terms or vibrations, its gap of Si is 1.41 eV, or 26% over the 1.12 measured at room temperature, and a start from r²SCAN made seven crystals' gaps 6 to 15% narrower.", "Si": {"valence": -0.55, "conduction": 0.86}}}, "lowest held charges as the Fermi level rises through the gap of Si": {"HSE06": ["−2"], "HISS": ["−2"], "TASK": ["−2"], "r²SCAN": ["−2"]}, "charge_states": [{"charge": "−2", "formation_energy_eV": {"HSE06": -2.49, "HISS": -2.33}, "in_HSE06": {"net_spin_moment_mu_B": 0, "atoms": [{"atom": "O290", "bonds_angstrom": {"Zr206": 2.065, "Hf268": 2.07, "Zr287": 2.15}, "bond_angles_degrees": [97.3, 105.0, 145.4], "iao_charge": -0.78}, {"atom": "Hf126", "bonds_angstrom": {"O137": 1.955, "O281": 2.008, "O219": 2.07, "O188": 2.166, "O227": 2.242, "O187": 2.263}, "iao_charge": 1.53, "iao_charge_in_the_clean_stack": 1.54}, {"atom": "O133", "bonds_angstrom": {"Si224": 1.621, "Zr206": 2.23, "Hf202": 2.377}, "bond_angles_degrees": [94.5, 124.9, 140.6], "iao_charge": -0.9, "iao_charge_in_the_clean_stack": -0.89}, {"atom": "O137", "bonds_angstrom": {"Hf126": 1.955, "Zr148": 1.962}, "bond_angles_degrees": [107.4], "iao_charge": -0.72, "iao_charge_in_the_clean_stack": -0.81}, {"atom": "Hf204", "bonds_angstrom": {"O240": 1.939, "O288": 1.979, "O193": 2.018, "O227": 2.06, "O219": 2.064}, "iao_charge": 1.56, "iao_charge_in_the_clean_stack": 1.59}, {"atom": "O173", "bonds_angstrom": {"Si135": 1.619, "Hf140": 1.977}, "bond_angles_degrees": [143.9], "iao_charge": -0.87, "iao_charge_in_the_clean_stack": -0.85}, {"atom": "Zr208", "bonds_angstrom": {"O273": 2.079, "O128": 2.08, "O256": 2.091, "O286": 2.169, "O125": 2.199, "O215": 2.238, "O200": 2.759, "O277": 2.763}, "iao_charge": 1.62, "iao_charge_in_the_clean_stack": 1.59}, {"atom": "Zr174", "bonds_angstrom": {"O125": 1.969, "O172": 1.999, "O193": 2.039, "O270": 2.166, "O279": 2.309, "O227": 2.405}, "iao_charge": 1.63, "iao_charge_in_the_clean_stack": 1.64}], "new_bonds_angstrom": {"O121–Hf239": 2.44, "Hf126–O281": 2.01, "O142–Zr144": 2.68, "O165–Zr274": 2.29, "Zr174–O227": 2.4, "Hf204–O227": 2.06, "Zr206–O290": 2.06, "Zr208–O215": 2.24, "Hf268–O290": 2.07, "O281–Zr283": 2.15, "Zr287–O290": 2.15}, "broken_bonds_angstrom": {"Hf126–O133": 2.97, "O137–Hf204": 3.25, "O173–Zr208": 2.98, "Zr174–O263": 3.93, "Zr206–O281": 3.23, "O215–Zr274": 3.45, "O227–Zr287": 4.17, "Hf239–O273": 3.26, "Hf268–O281": 3.7}, "largest_move_of_a_host_atom_angstrom": {"within 5 Å": 2.79, "beyond": 2.1}, "included_correction_for_periodic_images_eV": -0.61, "near_atoms_angstrom": {"O290": [0.0, 0.0, 0.0], "Zr206": [0.32, 1.04, 1.76], "Hf268": [0.02, 0.1, -2.07], "Zr287": [1.17, -1.79, 0.2], "O207": [0.96, -0.96, 2.12], "O261": [-0.48, -2.5, -0.8], "O233": [1.18, 2.44, 0.54], "O244": [-0.55, 2.02, -1.88], "O212": [1.69, -1.2, -1.91], "O281": [2.81, -0.42, 0.31], "O149": [1.89, 1.34, -1.86], "O270": [-1.88, -0.63, -2.26], "O153": [-1.35, 2.45, 1.45], "Hf122": [-1.66, 2.97, -0.5], "O172": [-3.14, 1.56, -0.69], "O147": [-0.68, 0.81, 3.52], "O248": [0.57, -3.44, 1.33], "O133": [2.21, 1.58, 2.81], "O240": [-3.15, -2.11, 1.53], "Zr174": [-3.87, 0.02, -1.74], "O193": [-3.74, -1.97, -1.31], "Hf202": [2.68, 3.44, 1.4], "Hf126": [4.36, -0.01, 1.51], "O188": [4.08, 2.08, 1.0], "O137": [-4.72, 0.71, 1.41], "O187": [3.67, -0.4, 3.63], "O128": [4.07, -1.42, -2.92], "Si224": [3.15, 1.09, 4.03], "O227": [5.17, -0.79, -0.42], "Hf204": [-4.71, -2.38, 0.41], "Zr148": [-4.82, 2.42, 0.45], "O273": [4.09, 1.07, -3.4], "O125": [-4.29, 0.29, -3.65], "O279": [5.3, 1.52, -1.34], "O219": [4.95, -1.93, 2.0], "O256": [2.91, -0.22, -5.54], "Zr208": [4.78, -0.47, -4.63], "O288": [-5.28, -4.23, 0.01], "O200": [3.86, -3.05, -4.89], "O277": [-4.43, -2.66, -4.74], "O286": [-4.45, -0.4, -6.02], "O215": [4.91, 1.44, -5.79], "Si135": [3.52, -3.01, -6.51], "O173": [4.54, -1.95, -7.2], "Hf140": [-4.44, -1.57, -7.55]}}, "change of HSE06's formation energy in a cell of twice the area, eV": -0.25, "higher_forms_without_the_electronic_search": {"r²SCAN": [{"eV_higher": 0.28, "net_spin_moment_mu_B": 0, "new_bonds_angstrom": {"Hf122–O290": 2.19, "Hf126–O281": 2.03, "Hf204–O227": 2.07, "Zr206–O290": 2.05, "O244–Hf253": 2.24, "O261–Hf268": 2.2, "Hf268–O290": 2.08, "O281–Zr283": 2.54}, "broken_bonds_angstrom": {"O227–Zr287": 3.47, "Hf253–O259": 3.04, "Hf268–O281": 3.32}}, {"eV_higher": 0.97, "net_spin_moment_mu_B": 0, "new_bonds_angstrom": {"Hf126–O207": 2.18, "O165–Zr274": 2.28, "Si166–O290": 1.66, "Hf170–O290": 2.24, "Zr206–O290": 2.18, "Zr287–O290": 2.8}, "broken_bonds_angstrom": {"Zr136–O165": 2.91, "Si166–O192": 2.93}}, {"eV_higher": 1.05, "net_spin_moment_mu_B": 0, "new_bonds_angstrom": {"Hf126–O207": 2.19, "Si166–O290": 1.66, "Hf170–O290": 2.23, "Zr206–O290": 2.16}, "broken_bonds_angstrom": {"Si166–O192": 2.92}}, {"eV_higher": 1.19, "net_spin_moment_mu_B": 0, "new_bonds_angstrom": {"Hf126–O207": 2.44, "O165–Zr274": 2.3, "Si166–O290": 1.61, "Zr206–O290": 2.01}, "broken_bonds_angstrom": {"Si166–O192": 3.13}}, {"eV_higher": 1.48, "net_spin_moment_mu_B": 0, "new_bonds_angstrom": {"Hf126–O207": 2.1, "Hf170–O290": 2.02, "Zr206–O290": 2.0, "Zr287–O290": 2.68}}]}}], "to_add_to_HSE06's_formation_energies_eV": {"with O from amorphous SiO₂ that is in equilibrium with the element Si": 4.29}, "HSE06's levels beyond that range, without the electronic search, eV": {"0/−2": -1.68}, "charges_tried_and_not_held": {"HSE06": {"−1": "a hole lay in the stack's own filled states, wholly or in part"}, "r²SCAN": {"−1": "a hole lay in the stack's own filled states, wholly or in part"}}, "agreement_of_the_functionals": {"formation_energies_of_one_sign": "1 of 1"}, "run_times": ["r²SCAN relaxation in our DFT code (289 atoms): 153 s on 16 vCPUs (AMD EPYC).", "search of the defect's forms with the learned potential PET-MAD, 2 runs (290 atoms): 382 to 417 s each on 16 vCPUs (Intel Xeon).", "r²SCAN single point with a search for lower states in our DFT code (289 atoms): 189 s on 32 vCPUs (AMD EPYC).", "r²SCAN rough single points on the proposed forms in our DFT code, 5 runs (290 atoms): 203 to 386 s each on 16 vCPUs (AMD EPYC 9755, Intel Xeon 6975P-C).", "r²SCAN relaxation in our DFT code, 18 runs (289 to 290 atoms): 14 to 31 s each on one H100.", "relaxations with a learned potential, and not DFT, 4 runs (290 atoms): 12 to 19 s each on one shared H100.", "r²SCAN single point with a search for lower states in our DFT code, 3 runs (290 atoms): 19 to 21 s each on one H100.", "HSE06 relaxation in our DFT code (289 atoms): 484 s on 32 vCPUs (AMD EPYC).", "HSE06 single point with a search for lower states in our DFT code (289 atoms): 1,316 s on 32 vCPUs (AMD EPYC).", "HSE06 relaxation in our DFT code, 4 runs (290 to 579 atoms): 26 to 108 s each on one H100.", "HSE06 single point with a search for lower states in our DFT code (290 atoms): 77 s on one H100.", "HISS single point with a search for lower states in our DFT code (290 atoms): 93 s on one H100.", "HISS single point with a search for lower states in our DFT code (289 atoms): 1,552 s on 32 vCPUs (AMD EPYC).", "TASK single point with a search for lower states in our DFT code (290 atoms): 26 s on one H100.", "TASK single point with a search for lower states in our DFT code (289 atoms): 173 s on 32 vCPUs (AMD EPYC).", "HSE06 relaxation in our DFT code (578 atoms): 70 s on one H200."]}